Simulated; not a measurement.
{"step": "Si• + HCl → Si–Cl + H", "site": "a dangling bond on Si, backed by three Si", "place": "0.8 Å into the Si₀.₇₅Ge₀.₂₅ from interface 2, strained Si₀.₇₅Ge₀.₂₅(001) under SiO₂", "stack": "SiO₂ on strained Si₀.₇₅Ge₀.₂₅(001)", "series": ["a molecule that passivates one dangling bond and frees an H atom (at H110, a dangling bond on Si, backed by three Si) in a stack of SiO₂ on strained Si₀.₇₅Ge₀.₂₅(001), by the molecule", "the step X• + HCl → X–Cl + H (X is the site's own atom), at the dangling bonds in a stack of SiO₂ on strained Si₀.₇₅Ge₀.₂₅(001)", "X• + HCl → X–Cl + H (X is the site's own atom), at the dangling bond that H110 leaves in a stack of SiO₂ on Si(001) (model 3), and in stacks of the same bonding, by the channel's share of Ge"], "model": "The clean cell has 208 atoms and is 10.9 × 10.9 Å in the plane. It repeats 18 Å of Si₀.₇₅Ge₀.₂₅ and 12 Å of amorphous SiO₂, with no vacuum. In the plane the Si₀.₇₅Ge₀.₂₅ has r²SCAN's lattice constant of Si (a = 5.444 Å). The alloy is ordered, but its atoms that bond to the film's anions are all Si, and so are those that bear H. Its band edges are those of a 16-atom cell of another order, which in r²SCAN lay within 0.06 eV (about 10% of the gap) of the mean of six random 64-atom ones. The film is one small, fully bonded network of about 2.2 g/cm³, which stands in for the glass. The channel's atoms with one, two and three bonds to O number 2, 5 and 2 at interface 1, and 2, 5 and 0 at interface 2. The cell has the bonds of a model of SiO₂ on Si(001). That is one of 48 networks that were annealed by switching bonds under a model of springs, with six H atoms on chosen sorts of site. The learned potential PET-MAD relaxed the lowest, and r²SCAN chose among eight for a low energy, a clean gap, a small field in the channel and a usual density. The cell was aged until 47 anneals and pushes with PET-MAD proposed nothing that r²SCAN put 0.01 eV lower. r²SCAN then relaxed its atoms and its period. A real interface has many local structures, and this is only one. The disorder of so small a cell leaves a built-in field of about 0.5 V/nm in the film, in HSE06, which shifts its levels with depth. The alloy's order has two planes of pure Si and two of half Ge in turn, which a trend with depth will follow. The three planes beside interface 2 have no Ge.", "method": "Plane-wave PAW DFT in our DFT code, with waves that fade out about a cutoff of 510 eV and end at 561, the one k-point (¼, ¼, ¼) and 0.01 eV of Gaussian smearing. A model of springs sketched routes for this step, with its possible partners and the sides from which they meet. A learned potential followed those, and proposed 3 routes. The meta-GGA r²SCAN took a single point at each one's top, and relaxed the ends of each, with all atoms free in a fixed lattice. It ran a climbing-image nudged elastic band of five inner images on 2 of them, and the one with about the lowest top is given, with a preference for the named bonds and for low ends. The screened hybrid HSE06 then relaxed that route's ends and band again. The values in the double range-separated hybrid HISS and the long-range corrected hybrid LC-ωPBE are single points on HSE06's structures. The values in r²SCAN+rVV10 and the GGA RPBE are single points on r²SCAN's structures. The periodic images of each stage's fitted dipole are removed by this study's own model of layered dielectrics. Every functional's start, top and end were solved with a search for lower electronic states. This is one step at one site of one model, and another mechanism can be lower. The energies have no vibrations, tunnelling or temperature.", "known_errors": "Against 10 measured activation energies of H₂'s reaction with dangling bonds and of the H's loss, with zero-point terms, HSE06 was 0.35 eV off on average (16% of their size). That missed our marks, but beat predicting no change between like cases. The others' mean misses were: HISS 0.36 eV (17%), r²SCAN 0.39 eV (18%). At the Si and Ge of a channel, its barriers counted from H₂ in the gas were on average 0.33 eV too low (21%), and its energies to free an H atom 0.48 eV too high (18%). Some of the measured barriers count from H₂ dissolved in the oxide, which could move that first error by 0.1 eV (6%) either way. Those are all in Si, SiGe, SiC or SiO₂, and no other material's, passivant's or step's energy was checked. In 162 cases drawn at random, a wider search from another seed found a top over 0.1 eV lower in r²SCAN for 11, by up to 1.05 eV (65% of its barrier). In 124 cases, VASP's r²SCAN barrier on the same structures differed by 0.01 eV on average (0.9%). A site alone was relaxed once from the clean stack's structure, with no search for lower forms. ", "notes": ["In HSE06 the H that is given off ends bonded to Si15, and not as a free atom.", "In r²SCAN the H that is given off ends bonded to Si7 and Si15, and not as a free atom.", "The two paths differ in whether Si7–H210 changes, so some of the functionals' spread may come from that."], "conventions": "The reaction energy is the end's less the start's. Each is this route's own local minimum, with the reactants or the products side by side, and their lowest form can lie well under it. Atoms keep their numbers in the clean stack, but for added ones and the site's own H, which follow those, and z runs across the layers. Each near atom is given in one periodic image, so a bond may cross the cell's edge. An IAO charge is an atom's charge in our DFT code's intrinsic atomic orbitals.", "bonds_in_HSE06": {"broken": ["Si7–Si15", "Cl209–H210"], "formed": ["Si7–Cl209", "Si15–H210"]}, "barrier_eV": {"HSE06": 0.41, "HISS": 0.56, "LC-ωPBE": 0.7, "r²SCAN": 0.36, "r²SCAN+rVV10": 0.37, "RPBE": 0.25}, "reverse_barrier_eV": {"HSE06": 1.19, "HISS": 1.41, "LC-ωPBE": 1.58, "r²SCAN": 1.2, "r²SCAN+rVV10": 1.18, "RPBE": 0.93}, "reaction_energy_eV": {"HSE06": -0.78, "HISS": -0.85, "LC-ωPBE": -0.88, "r²SCAN": -0.83, "r²SCAN+rVV10": -0.81, "RPBE": -0.68}, "eV over the neutral dangling bond alone and HCl in the gas": {"start": {"HSE06": 1.27, "HISS": 1.26, "LC-ωPBE": 1.39, "r²SCAN": 1.06, "r²SCAN+rVV10": 0.78, "RPBE": 1.79}, "top": {"HSE06": 1.67, "HISS": 1.82, "LC-ωPBE": 2.1, "r²SCAN": 1.42, "r²SCAN+rVV10": 1.14, "RPBE": 2.05}, "end": {"HSE06": 0.49, "HISS": 0.41, "LC-ωPBE": 0.51, "r²SCAN": 0.22, "r²SCAN+rVV10": -0.04, "RPBE": 1.11}}, "eV over the neutral passivated site alone and a free H atom": {"start": {"HSE06": 0.0, "HISS": 0.12, "LC-ωPBE": 0.27, "r²SCAN": -0.1, "r²SCAN+rVV10": -0.16, "RPBE": 0.01}, "top": {"HSE06": 0.41, "HISS": 0.68, "LC-ωPBE": 0.97, "r²SCAN": 0.27, "r²SCAN+rVV10": 0.21, "RPBE": 0.26}, "end": {"HSE06": -0.78, "HISS": -0.73, "LC-ωPBE": -0.61, "r²SCAN": -0.93, "r²SCAN+rVV10": -0.97, "RPBE": -0.67}}, "reaction_energy_between_the_separated_parts_eV": {"HSE06": 1.26, "HISS": 1.14, "LC-ωPBE": 1.13, "r²SCAN": 1.15, "r²SCAN+rVV10": 0.93, "RPBE": 1.78}, "agreement_of_the_functionals": {"spread_of_the_barrier": "0.45 eV, or 110% of HSE06's barrier", "all_give_the_reaction_energy_one_sign": true}, "paths": {"HSE06": {"distance_along_it_angstrom": [0.0, 0.76, 1.49, 2.24, 2.97, 3.71, 4.51], "uncorrected_energy_eV": [0.0, 0.05, 0.14, 0.4, -0.44, -0.7, -0.78], "lengths_angstrom": {"Si7–Si15": [2.32, 2.32, 2.33, 2.41, 2.6, 2.86, 2.96], "Si7–Cl209": [2.7, 2.7, 2.68, 2.34, 2.08, 2.06, 2.06], "Si15–H210": [3.84, 3.29, 2.66, 2.0, 1.53, 1.51, 1.5], "Cl209–H210": [1.3, 1.28, 1.29, 1.46, 2.24, 2.47, 2.6]}}, "r²SCAN": {"distance_along_it_angstrom": [0.0, 0.72, 1.48, 2.22, 2.99, 3.79, 4.48], "uncorrected_energy_eV": [0.0, 0.05, 0.16, 0.36, -0.49, -0.77, -0.84], "lengths_angstrom": {"Si7–Si15": [2.32, 2.32, 2.33, 2.4, 2.63, 2.97, 3.16], "Si7–Cl209": [2.71, 2.73, 2.71, 2.43, 2.09, 2.07, 2.06], "Si7–H210": [3.35, 3.03, 2.56, 2.05, 2.0, 1.9, 1.82], "Si15–H210": [3.88, 3.3, 2.66, 2.01, 1.53, 1.52, 1.54], "Cl209–H210": [1.31, 1.29, 1.29, 1.46, 2.24, 2.5, 2.63]}}}, "hydrogen's_vibrations_in_r²SCAN": {"moving_atoms_with_all_others_held": ["H210"], "harmonic_modes_per_cm": {"start": [436, 702, 2517], "top": ["578i", 528, 1022], "end": [422, 709, 1775]}, "zero_point_energy_to_add_eV": {"barrier": {"H": -0.13, "D": -0.092}, "reverse_barrier": {"H": -0.084, "D": -0.059}, "reaction_energy": {"H": -0.046, "D": -0.033}}}, "rates": {"about": "Estimates as (kT/h) exp(−barrier/kT), with any zero-point term above, and with no entropy or tunnelling. They are for atoms that already lie as at that end, so the supply of a reactant isn't in them. A barrier under 0.15 eV has none, nor has a path with no top between its ends, or an end that is held or that lies over a dip. The isotope ratio is from the harmonic partition functions of the modes above. An error of 0.1 eV is a factor of 18 at 125 °C, and of 6 at 400 °C.", "forward at 125 °C": {"log10_per_second": {"HSE06": 9.4, "HISS": 7.5, "LC-ωPBE": 5.7, "r²SCAN": 10.0, "r²SCAN+rVV10": 9.9}, "spread_in_decades": 4.3, "rate_over_that_with_D_for_every_moving_H": 3.3}, "forward at 400 °C": {"log10_per_second": {"HSE06": 11.1, "HISS": 9.9, "LC-ωPBE": 8.9, "r²SCAN": 11.4, "r²SCAN+rVV10": 11.4}, "spread_in_decades": 2.5, "rate_over_that_with_D_for_every_moving_H": 2.1}, "reverse at 125 °C": {"log10_per_second": {"HSE06": -1.1, "HISS": -3.9, "LC-ωPBE": -6.0, "r²SCAN": -1.2, "r²SCAN+rVV10": -1.0, "RPBE": 2.2}, "spread_in_decades": 8.2, "rate_over_that_with_D_for_every_moving_H": 2.2}, "reverse at 400 °C": {"log10_per_second": {"HSE06": 4.9, "HISS": 3.2, "LC-ωPBE": 1.9, "r²SCAN": 4.8, "r²SCAN+rVV10": 4.9, "RPBE": 6.8}, "spread_in_decades": 4.9, "rate_over_that_with_D_for_every_moving_H": 1.7}}, "electrons_in_HSE06": {"gap of Si₀.₇₅Ge₀.₂₅, eV": 0.91, "start": {"iao_charges": {"Cl209": -0.11, "H210": 0.22, "Si7": 0.01}, "hirshfeld_spins": {"Si7": 0.34, "Cl209": 0.07}, "localised orbitals over the valence edge of Si₀.₇₅Ge₀.₂₅": [{"eV": 0.39, "spin": "up", "filling": 1.0, "largest_shares": {"Si7": 0.31, "Cl209": 0.06}}]}, "top": {"iao_charges": {"Cl209": -0.11, "H210": 0.17, "Si7": 0.15}, "hirshfeld_spins": {"Si7": 0.18, "Si15": 0.07, "Si8": 0.06, "Cl209": 0.06}, "localised orbitals over the valence edge of Si₀.₇₅Ge₀.₂₅": [{"eV": 0.51, "spin": "up", "filling": 1.0, "largest_shares": {"Si7": 0.17, "Si8": 0.06, "Si15": 0.05, "Si4": 0.05}}]}, "end": {"iao_charges": {"Cl209": -0.25, "H210": -0.07, "Si7": 0.24}, "hirshfeld_spins": {"Si7": 0.37, "Si8": 0.07, "Si15": 0.06}, "localised orbitals over the valence edge of Si₀.₇₅Ge₀.₂₅": [{"eV": 0.16, "spin": "up", "filling": 1.0, "largest_shares": {"Si7": 0.31, "Si8": 0.06, "H210": 0.06}}]}}, "ends_in_HSE06": {"start": [{"atom": "Cl209", "bonds_angstrom": {"H210": 1.299}}, {"atom": "H210", "bonds_angstrom": {"Cl209": 1.299}}, {"atom": "Si7", "bonds_angstrom": {"Si16": 2.307, "Si15": 2.317, "Si8": 2.371}, "bond_angles_degrees": [115.7, 116.6, 117.6]}], "end": [{"atom": "Cl209", "bonds_angstrom": {"Si7": 2.058}}, {"atom": "H210", "bonds_angstrom": {"Si15": 1.502}}, {"atom": "Si7", "bonds_angstrom": {"Cl209": 2.058, "Si16": 2.319, "Si8": 2.322}, "bond_angles_degrees": [97.5, 122.5, 129.2]}]}, "near_atoms_in_HSE06_angstrom": {"start": {"H210": [0.1, -0.37, -1.84], "Cl209": [1.32, -0.06, -1.51], "Si15": [-0.49, 0.27, 1.9], "Si7": [1.57, -0.47, 1.15], "Si4": [-2.12, 1.35, 0.53], "O161": [-1.47, 2.03, -0.82], "O175": [-0.85, -2.74, -0.42], "O167": [-1.2, -1.29, -2.59], "Si120": [-0.49, 3.03, -1.64], "Si128": [-0.64, -2.73, -2.03], "O170": [0.22, 2.21, -2.84], "Si8": [3.2, 1.22, 0.81], "Si23": [0.8, 1.59, 3.35], "O186": [0.92, -2.91, -2.34], "Si20": [-1.85, -1.17, 3.21], "O185": [3.43, 1.68, -0.78], "Si16": [2.34, -2.5, 1.94], "Si2": [-1.64, -3.81, 0.57], "Si130": [-2.09, -0.47, -3.71], "Si140": [0.21, 1.49, -4.3], "O143": [-1.2, 0.69, -4.43], "O159": [1.31, 0.32, -4.54], "O146": [3.51, -2.15, -2.34], "Si24": [3.67, -1.15, 3.33], "Si11": [5.0, 0.23, 1.95]}, "top, those over 0.1 Å from the start": {"H210": [0.0, 0.0, 0.0], "Cl209": [0.97, -0.24, -1.06], "O167": [-1.26, -1.35, -2.65], "O170": [0.26, 2.12, -2.75], "O159": [1.35, 0.26, -4.45]}, "end, those over 0.1 Å from the start": {"H210": [-0.07, -0.87, 1.19], "Cl209": [1.08, -0.18, -1.05], "Si15": [-0.7, 0.22, 1.99], "Si7": [1.92, -0.48, 0.81], "O170": [0.26, 2.12, -2.75], "Si8": [3.41, 1.3, 0.76], "Si23": [0.84, 1.5, 3.26], "Si20": [-2.0, -1.2, 3.31], "O185": [3.66, 1.8, -0.78], "O159": [1.38, 0.29, -4.47]}}, "other_routes_in_r²SCAN": ["Its top lies 0.10 eV under the given one's, and in it Si7–Si15 also breaks."], "run_times": ["r²SCAN relaxation in our DFT code (208 atoms): 37 s on 16 vCPUs (AMD EPYC).", "r²SCAN single point with a search for lower states in our DFT code, 6 runs (207 to 209 atoms): 97 to 320 s each on 16 vCPUs (AMD EPYC, AMD EPYC 9755, Intel Xeon).", "sketches of the reaction's routes from a model of springs: 2 s on 2 vCPUs (AMD EPYC).", "searches for saddles and their ends with a learned potential, and not DFT (209 atoms): 41 s on one shared H100.", "r²SCAN single point in our DFT code, 3 runs (209 atoms): 97 to 267 s each on 16 vCPUs (Intel Xeon).", "r²SCAN relaxation of a reaction's end in our DFT code, 10 runs (207 to 209 atoms): 104 to 863 s each on 16 vCPUs (AMD EPYC, AMD EPYC 9R45, Intel Xeon, Intel Xeon Platinum 8375C, Intel Xeon Platinum 8488C).", "r²SCAN elastic band in our DFT code, 2 runs (209 atoms): 2,544 to 6,072 s each on 16 vCPUs (Intel Xeon 6975P-C, Intel Xeon Platinum 8259CL).", "HSE06 relaxation in our DFT code (208 atoms): 221 s on 16 vCPUs (AMD EPYC).", "HSE06 single point with a search for lower states in our DFT code (208 atoms): 34 s on one H100.", "HSE06 relaxation of a reaction's end in our DFT code, 3 runs (208 to 209 atoms): 517 to 1,522 s each on 16 vCPUs (AMD EPYC 9755, Intel Xeon).", "HSE06 elastic band in our DFT code (209 atoms): 9,002 s on 32 vCPUs (AMD EPYC 9755).", "HSE06 single point with a search for lower states in our DFT code, 4 runs (208 to 209 atoms): 393 to 637 s each on 32 vCPUs (AMD EPYC, Intel Xeon).", "HSE06 relaxation of a reaction's end in our DFT code (207 atoms): 22 s on one H200.", "HSE06 single point with a search for lower states in our DFT code (207 atoms): 30 s on one H200.", "HISS single point with a search for lower states in our DFT code, 4 runs (208 to 209 atoms): 433 to 1,239 s each on 32 vCPUs (AMD EPYC, Intel Xeon).", "HISS single point with a search for lower states in our DFT code, 2 runs (207 to 208 atoms): 44 to 58 s each on one H200.", "RPBE single point with a search for lower states in our DFT code, 6 runs (207 to 209 atoms): 51 to 231 s each on 16 vCPUs (AMD EPYC, AMD EPYC 9755, Intel Xeon 6975P-C).", "r²SCAN+rVV10 single point with a search for lower states in our DFT code, 6 runs (207 to 209 atoms): 75 to 360 s each on 16 vCPUs (AMD EPYC, AMD EPYC 9755, Intel Xeon 6975P-C, Intel Xeon Platinum 8488C).", "LC-ωPBE single point with a search for lower states in our DFT code, 4 runs (208 to 209 atoms): 1,609 to 5,348 s each on 32 vCPUs (AMD EPYC, Intel Xeon).", "LC-ωPBE single point with a search for lower states in our DFT code, 2 runs (207 to 208 atoms): 63 s each on one H200.", "r²SCAN displacements of hydrogen in our DFT code, 3 runs (209 atoms): 295 to 598 s each on 16 vCPUs (AMD EPYC, AMD EPYC 9755)."]}